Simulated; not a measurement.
{"formula": "Sr5CaSb4", "space_group": "C2/m", "property": "phonon spectrum", "method": {"name": "harmonic phonons by finite displacements in r²SCAN+rVV10", "program": "Our DFT code for the forces and phonopy 4.13 for the interpolation, with our own scripts for the force constants and sums", "known_error": "In our tests of r²SCAN, 11 of 136 crystals with a measured structure had an imaginary mode, and in 7 crystals whose lowest mode was at 20i to 73i cm⁻¹, VASP's lay within 9 cm⁻¹ of it."}, "notes": ["The force constants are from frozen waves at 6 distinct wavevectors, on a superlattice that is at least 10 Å across.", "The band gap in r²SCAN+rVV10 is too small for Born charges, so the LO–TO splitting is left out near Γ, and the top of each band of modes may be too low. So may the highest frequency, and any gap between the bands may be too wide or not be real.", "The zone's boundary is listed only where a wave doubles the cell.", "The dispersion's lines are in the reciprocal axes of the conventional cell, and run from Γ up to the wave that doubles the primitive cell. A point with * is interpolated, which is least sure for the lowest branches, and can make a real mode imaginary. Without the LO–TO splitting, its longitudinal modes may be too low at ζ = 0, and any interpolated point is less sure.", "A negative frequency is an imaginary one.", "Wavevectors q are in the reciprocal axes of the conventional cell.", "The values leave out spin–orbit coupling."], "caution": "Some of these results are doubtful; see the notes after them.", "structure": {"cell": {"a": 17.599, "b": 5.272, "c": 8.155, "beta": 91.76}, "sites": [["Sr", "2a", 0, 0, 0], ["Sr", "4i", 0.3386, 0, -0.0079], ["Sr", "4i", 0.3429, 0, 0.5171], ["Ca", "2c", 0, 0, 0.5], ["Sb", "4i", 0.1892, 0, 0.2478], ["Sb", "4i", 0.4807, 0, 0.2565]], "relaxed_in": "r²SCAN+rVV10", "starting_structure": "a calculated one from the Alexandria database"}, "values": {"has_imaginary_modes": true, "most_imaginary_frequency_cm-1": -40, "most_imaginary_at": "Γ", "highest_frequency_cm-1": 181, "optical_frequencies_at_gamma_cm-1": [-40, 63, 67, 69, 71, 72, 76, 77, 78, 88, 88, 91, 97, 108, 112, 112, 118, 120, 123, 133, 138, 142, 144, 146, 150, 153, 169], "frequencies_at_zone_boundary_cm-1": {"q = (1, 0, 0)": [-26, 15, 36, 47, 52, 55, 58, 71, 75, 78, 79, 81, 86, 91, 97, 100, 104, 112, 118, 118, 123, 127, 138, 139, 141, 141, 149, 154, 155, 164], "q = (1/2, 1/2, 0)": [-12, 36, 51, 56, 59, 60, 67, 67, 74, 75, 78, 78, 89, 95, 99, 100, 105, 106, 111, 116, 120, 129, 130, 135, 137, 140, 149, 154, 155, 181], "q = (1/2, 1/2, 1/2)": [22, 35, 45, 52, 65, 71, 71, 77, 78, 80, 84, 85, 90, 98, 99, 101, 106, 109, 115, 121, 124, 127, 129, 132, 134, 140, 140, 149, 149, 168], "q = (0, 0, 1/2)": [22, 24, 36, 42, 51, 56, 66, 67, 70, 77, 84, 88, 92, 97, 105, 106, 107, 111, 111, 120, 121, 123, 130, 138, 139, 141, 142, 152, 163, 176], "q = (1, 0, 1/2)": [36, 40, 45, 48, 53, 54, 62, 68, 71, 74, 83, 85, 97, 98, 102, 105, 106, 108, 109, 118, 121, 121, 133, 136, 139, 141, 144, 153, 155, 166]}, "dispersion_cm-1": {"(ζ, 0, 0)": {"ζ = 0": [-40, 0, 0, 0, 63, 67, 69, 71, 72, 76, 77, 78, 88, 88, 91, 97, 108, 112, 112, 118, 121, 123, 133, 138, 142, 144, 146, 150, 153, 169], "ζ = 1/2*": [-34, 10, 21, 28, 58, 61, 66, 74, 75, 76, 77, 81, 86, 91, 91, 101, 107, 107, 115, 118, 122, 125, 135, 139, 141, 143, 147, 154, 154, 166], "ζ = 1": [-26, 15, 36, 47, 52, 55, 58, 71, 75, 78, 79, 81, 86, 91, 97, 100, 104, 112, 118, 118, 123, 127, 138, 139, 141, 141, 149, 154, 155, 164]}, "(0, ζ, 0)": {"ζ = 0": [-40, 0, 0, 0, 63, 67, 69, 71, 72, 76, 77, 78, 88, 88, 91, 97, 108, 112, 112, 118, 121, 123, 133, 138, 142, 144, 146, 150, 153, 169], "ζ = 1/2*": [-5, 35, 42, 56, 59, 65, 67, 69, 73, 74, 76, 80, 89, 94, 99, 103, 104, 105, 109, 119, 121, 126, 131, 132, 137, 141, 149, 154, 155, 181], "ζ = 1": [-26, 15, 36, 47, 52, 55, 58, 71, 75, 78, 79, 81, 86, 91, 97, 100, 104, 112, 118, 118, 123, 127, 138, 139, 141, 141, 149, 154, 155, 164]}, "(0, 0, ζ)": {"ζ = 0": [-40, 0, 0, 0, 63, 67, 69, 71, 72, 76, 77, 78, 88, 88, 91, 97, 108, 112, 112, 118, 121, 123, 133, 138, 142, 144, 146, 150, 153, 169], "ζ = 1/4*": [-25, 14, 19, 45, 55, 57, 65, 71, 71, 74, 77, 86, 94, 96, 97, 104, 108, 111, 111, 113, 121, 126, 134, 138, 139, 144, 146, 150, 152, 175], "ζ = 1/2": [22, 24, 36, 42, 51, 56, 66, 67, 70, 77, 84, 88, 92, 97, 105, 106, 107, 111, 111, 120, 121, 123, 130, 138, 139, 141, 142, 152, 163, 176]}}, "density_of_states": {"bin_width_cm-1": 10, "percent_of_modes": [0, 1, 1, 3, 4, 5, 7, 10, 7, 9, 10, 6, 8, 8, 8, 6, 2, 1, 0], "percent_imaginary": 2.1}, "mean_frequency_cm-1": null, "zero_point_energy_meV_per_atom": null, "vibrational_entropy_J_per_K_mol_atoms": null, "isochoric_heat_capacity_J_per_K_mol_atoms": null}, "ground_state": {"method": "r²SCAN+rVV10", "program": "our DFT code", "energy_above_hull_meV_per_atom": 94, "magnetic_order": "none"}, "notes_on_the_results": {"notes": ["With so small a gap the electrons are smeared by 0.15 eV, as a metal's are, which can put some of them across it.", "There are imaginary modes at 3 of the 6 wavevectors that were calculated. The lowest calculated mode is 40i cm⁻¹ at Γ. It has 56% of its kinetic energy on Sr, 24% on Ca and 19% on Sb. Ca moves furthest. So the crystal would distort at 0 K, unless zero-point motion prevents it. Heat can make such a structure stable, which harmonic phonons can't show.", "The sums over the modes don't count as values, since they need every mode to be real. With every imaginary mode, which is 2.1% of all, taken as a real one of the same size, the sums over the zone give a mean frequency of 99 cm⁻¹, a zero-point energy of 18.3 meV per atom, and at 298 K an entropy of 46.5 and a heat capacity of 24.4 J/(K·mol of atoms).", "The remaining notes are on the crystal's structure and ground state.", "In r²SCAN+rVV10, a gap as narrow as this crystal's is often half the real one, or less."]}, "run_times": {"this_property": ["Our DFT code, r²SCAN+rVV10 single point, 91 runs: from 15 s (10 atoms, 192 k-points) to 3.0 min (20 atoms, 96 k-points) on 16 vCPUs, summing to 2.1 h.", "phonopy, phonon spectrum and thermal properties from given force constants (10 atoms): 2 s on 4 vCPUs (AMD EPYC).", "phonopy, phonon density of states from given force constants (10 atoms): 2 s on 4 vCPUs (AMD EPYC).", "phonopy, phonon dispersion from given force constants (10 atoms): 2 s on 4 vCPUs (AMD EPYC).", "Together these used 34 vCPU-hours."]}}